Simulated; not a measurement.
{"formula": "Rb3Ac2PuSe6", "space_group": "C2/m", "property": "magnetic ordering temperature, exchange couplings and magnons", "method": {"name": "r²SCAN+rVV10 fit to collinear orders' energies, with a classical Monte Carlo", "program": "The DFT code and UppASD 6.0.2", "known_error": "Our tests had too few crystals with such spins to give its error."}, "notes": ["These values belong to the calculated collinear order, which may well not be the real one, and another order would have others.", "The couplings are from the energies of collinear orders, with the relaxed crystal held. 10 runs were made, in cells of up to 24 atoms. The k-meshes have 12 to 18 points.", "The Curie–Weiss temperature is much rougher than an ordering temperature, and can have the wrong sign where couplings compete.", "With the same couplings, quantum spins S would have mean-field and Curie–Weiss temperatures (S + 1)/S times as large as these classical ones.", "The remaining notes are on the crystal's structure and ground state.", "A partly filled 5f shell has several states in r²SCAN, and a calculation can end in one that is up to 0.1 eV per atom above the lowest, with another gap and another ranking of the magnetic orders.", "r²SCAN puts the filled 5f levels of plutonium too high and the empty ones too low, so the real gap may be much wider than r²SCAN's.", "With spin–orbit coupling a gap in r²SCAN+rVV10 is usually too narrow, so it needn't be nearer the real one than the gap without.", "r²SCAN+rVV10 can choose the wrong magnetic order, or give one to a crystal that really has none."], "caution": "Some of these results are doubtful; see the notes after them.", "values": {"curie_temperature_K": null}, "structure": {"cell": {"a": 7.8, "b": 13.466, "c": 8.313, "beta": 108.23}, "sites": [["Rb", "2a", 0, 0, 0], ["Rb", "4g", 0, 0.3315, 0], ["Ac", "4h", 0, 0.1664, 0.5], ["Pu", "2d", 0, 0.5, 0.5], ["Se", "4i", 0.2492, 0, 0.7073], ["Se", "8j", 0.2289, 0.3402, 0.7067]], "relaxed_in": "r²SCAN+rVV10", "starting_structure": "a calculated one from the Alexandria database"}, "ground_state": {"method": "r²SCAN+rVV10", "program": "dft", "energy_above_hull_meV_per_atom": 7, "magnetic_order": "ferromagnetic", "kind_of_order_is_decided_in_this_method": false}, "notes_on_the_results": {"notes": ["The fit is too poor for any of the figures below to be given as a value. Such a misfit comes from couplings of more than two spins, from orbitals that are filled differently in different orders, or from longer couplings than could be fitted.", "They are fitted to E = −Σ J e·e over pairs of unit vectors, so a positive J favours parallel spins. There are 3 couplings, out to 8.3 Å, which take in those of longer bonds. Of the couplings, 2 are too small to tell from none, and taken as none. The fit misses the energies by 1.1 meV per spin, where those energies span 3.9 meV per spin. The spins are Pu 5.0 μB, by the orders' net moments. Spin–orbit coupling is left out, and the functional describes the f moments of Pu badly, so what follows may be far from the truth.", "The chief couplings in meV, each with the first atom's number of such neighbours: Pu–Pu +0.90 (2 at 8.31 Å).", "All of one atom's couplings add up to: Pu +1.79 meV.", "In the model this order is stable against every small turn, so no spiral, canting or other order lies lower.", "In a classical Monte Carlo (UppASD) it orders at 0.21 K, against 6.9 K in mean field. Its couplings of over a twentieth of the strongest join the spins only into chains. The Monte Carlo's figure then rests on what little holds the order together, and on the shape of the sample that was simulated, so it isn't given as a value. Whether and where the real crystal orders would also depend on quantum fluctuations and on the anisotropy, which is left out. The Curie–Weiss temperature is +6.9 K for these classical spins.", "Magnons, by UppASD's linear spin-wave theory without anisotropy: their band is 1.4 meV wide, and the long waves depend too much on distant couplings to be settled.", "The remaining notes are on the crystal's structure and ground state.", "The ground state's moments on plutonium are the spins alone, without the orbital moments that spin–orbit coupling brings. The real moments on plutonium, and their order, may be quite different, or they may vanish.", "The magnetic order is undecided, since the lowest states are too close to rank with confidence."]}, "run_times": {"this_property": ["r²SCAN+rVV10 single point, 10 runs (24 atoms, spin-polarised): from 88 s to 14 min (both of those: 12 k-points) on 16 vCPUs (Intel Xeon), summing to 57 min.", "UppASD, classical Heisenberg Monte Carlo temperature scan with the model's ground state and spin waves (1 spin and 1 coupling per cell, supercells of some thousands of spins): 22 s on 16 vCPUs (Intel Xeon).", "Together these used 15 vCPU-hours."]}}